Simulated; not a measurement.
{"formula": "Mg5Au3In", "space_group": "P6_3/mcm", "property": "electric field gradients and quadrupole couplings", "method": {"name": "r²SCAN", "program": "dft", "known_error": "These runs use's own PAW data, which differ from the ground state's."}, "notes": ["The gradients are for atoms at rest. Vzz is the tensor's principal value of largest size. A coupling is the size of eQVzz/h, for the isotope's tabulated quadrupole moment Q (Stone, IAEA, INDC(NDS)-0833, 2021). A site's number counts its element's sites in the structure's order.", "Spin–orbit coupling is left out, which can move the gradients at and beside Au and In. In our tests it moved some heavy elements' by next to nothing, and Bi's in Bi₂Se₃ by over half."], "caution": "Some of these results are doubtful; see the notes after them.", "structure": {"cell": {"a": 8.155, "c": 5.927}, "sites": [["Mg", "4d", "1/3", "2/3", 0], ["Mg", "6g", 0.3299, 0, 0.25], ["Au", "6g", 0.6567, 0, 0.25], ["In", "2b", 0, 0, 0]], "relaxed_in": "r²SCAN", "starting_structure": "a calculated one from the Alexandria database"}, "values": {"sites": {"Mg1": {"Vzz_1e21_V_per_m2": -0.46, "asymmetry": 0.0, "isotope": "25Mg", "quadrupole_coupling_size_MHz": 2.23, "highest_NQR_line_MHz": 0.668}, "Mg2": {"Vzz_1e21_V_per_m2": 1.21, "asymmetry": 0.22, "isotope": "25Mg", "quadrupole_coupling_size_MHz": 5.8, "highest_NQR_line_MHz": 1.72}, "Au": {"Vzz_1e21_V_per_m2": -10.8, "asymmetry": 0.99, "isotope": "197Au", "quadrupole_coupling_size_MHz": 143, "highest_NQR_line_MHz": 82.2}, "In": {"Vzz_1e21_V_per_m2": null}}}, "ground_state": {"method": "r²SCAN", "program": "dft", "energy_above_hull_meV_per_atom": 45, "magnetic_order": "none"}, "notes_on_the_results": {"notes": ["In 10²¹ V/m², Vzz comes out as +0.25 (asymmetry 0.00) at In. That isn't given as a value, since it changes much with the k-points.", "At Au, a coarser mesh of k-points changes the gradient by 7%.", "By Löwdin's projections in the DFT code, Au's d orbitals hold 9.80 electrons, and dxy + dx²−y² − (dxz + dyz)/2 − dz² is 0.00, with z along the axis of Vzz. These counts move charge from anions to cations, so they compare only between sites with like neighbours, and to about 0.03 electron. A positive imbalance makes Vzz more positive, but uneven p orbitals, which aren't counted, often outweigh it.", "The gradient at Au is less sure than the known error says. Those of linear gold(I) were 11 to 38% too small, and those of square-planar gold(III) up to 1.9 mm/s off, most of all where the measured one is near zero.", "At Mg1 and Mg2, a coarser mesh of k-points may change the gradient by up to a quarter, or by 0.04 × 10²¹ V/m² where it is small.", "Where the asymmetry is near 1, Vzz's sign and axis say little."]}, "run_times": {"this_property": ["r²SCAN single point with electric field gradients (18 atoms, 704 k-points): 59 s on 4 vCPUs (Intel Xeon).", "r²SCAN single point with electric field gradients on a coarser k-mesh as a check (18 atoms, 324 k-points): 64 s on 4 vCPUs (Intel Xeon).", "r²SCAN single point (18 atoms, 324 k-points): 41 s on 4 vCPUs (Intel Xeon).", "Together these used 11 vCPU-minutes."]}}